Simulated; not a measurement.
{"formula": "BaEr2NiO5", "space_group": "Immm", "property": "altermagnetism and spin splitting", "method": {"name": "r²SCAN+U (U = 2.4 eV on Ni)", "program": "our DFT code", "known_error": "Its classing of a given order agreed with a second analysis for all 137 antiferromagnets in our tests, so it is as sure as the calculated order and structure."}, "notes": ["The class leaves out the moments of the 4f electrons that are held in the core, and so holds only while those have no order of their own.", "The remaining notes are on the crystal's structure and ground state.", "Er is calculated as trivalent, with its 4f electrons held in the core, so their moment and levels are left out. Its PAW file is pslibrary's, regenerated with an added f projector that was set by agreement with VASP.", "In our tests on oxides of divalent Mn or Ni, the gap in r²SCAN with a U was mostly too narrow, by up to 1.8 eV.", "r²SCAN+U can choose the wrong magnetic order, or give one to a crystal that really has none."], "values": {"is_altermagnet_without_4f_moments": false, "largest_spin_moment_within_a_sphere_without_4f_moments_μB": 1.6}, "structure": {"cell": {"a": 3.748, "b": 5.708, "c": 11.239}, "sites": [["Ba", "2a", 0, 0, 0], ["Er", "4j", 0.5, 0, 0.297], ["Ni", "2c", 0.5, 0.5, 0], ["O", "2d", 0.5, 0, 0.5], ["O", "8l", 0, 0.2395, 0.3491]], "relaxed_in": "r²SCAN+U (U = 2.4 eV on Ni)", "starting_structure": "a measured one from the Crystallography Open Database"}, "ground_state": {"method": "r²SCAN+U", "program": "our DFT code", "energy_above_hull_meV_per_atom": 12, "magnetic_order_without_4f_moments": "antiferromagnetic"}, "notes_on_the_results": {"notes": ["In the calculated order, spins are opposed in all of the Ni–Ni pairs at 3.75 Å. The real crystal's pattern can be another.", "It isn't an altermagnet, since a translation takes one spin's atoms to the other's, which makes the two spins' bands the same at every k-point. None of the orders that were searched is one."]}}